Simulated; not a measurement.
{"formula": "BN", "crystal": "cubic BN", "space_group": "F-43m", "property": "how much a point defect lowers the lattice thermal conductivity", "of": {"defect": "H between the atoms", "charge": 0, "unpaired_electrons": 1, "masses_amu": {"H": 1.0}, "1e20_per_cm3_as_percent_of_the_atoms": 0.059}, "series": ["Defects between the atoms in cubic BN, at a charge of 0, as scatterers of heat", "H between the atoms in cubic BN, at each charge, as a scatterer of heat", "H between the atoms in different crystals, at a charge of 0, as a scatterer of heat"], "method": {"programs": "VASP 6.6.1 for the forces, phono3py 4.13 for three-phonon scattering and the Boltzmann equation, FourPhonon 1.3 for four-phonon scattering, and our own scripts for the sum over the three lowest branches, isotope scattering (by Tamura's formula), relaxations, force constants and T-matrix", "steps": ["The defect's spin and starting structure were taken from a separate search of ours in VASP, among several structures. By that search's energies in r²SCAN, set against HSE06's band edges, this is its stable charge for Fermi levels from 3.92 to 4.14 eV above the valence-band top, in a gap of 5.79 eV.", "It was relaxed in r²SCAN in supercells of 64 and 216 sites, and from r²SCAN's structure in HSE06 and in PBEsol in 64, each at that method's own lattice constants, with its spin held. Since one k-point can distort a defect in the small supercell, r²SCAN relaxed it there with 4 symmetric ones, and the force that one alone then leaves was taken out of the other two methods' relaxations. Its distances and stretching constants are given for the large supercell in r²SCAN, and for the small one in the other two. ", "In each of those, force constants were calculated for the guest and its first neighbours, and for any far-moved or spin-bearing atoms and their neighbours, by moves of ±0.02 Å, with symmetry used for equivalent atoms. In r²SCAN's small supercell that was done for the nearest 21 atoms, out to about the second neighbours, and every method takes the outer ones' part from there. HSE06 and PBEsol take the change from the small supercell to the large one from r²SCAN. Further out, to about 7 Å, the change in the force constants comes from the defect's strain and the pure crystal's third-order constants.", "Each phonon's rate of scattering is the T-matrix's, which holds to all orders for one defect in an endless crystal (after Mingo and others, 2010). It's averaged over the defect's orientations, multiplied by the concentration, and added to the phonon's other rates. A rate that is given for a frequency is a weighted mean over the phonons within about 12% of it, each scaled to it as the fourth power (or within about 20% and as the square, for the pure crystal's). So near a sharp resonance it can be far from the rate at that very frequency. Mass and bonds interfere, so their separate parts don't add up to the whole. A resonance here is a frequency at which one scattering channel's phase shift rises through an odd multiple of π/2, where that channel scatters as strongly as it can. It may be sharp or very broad, and is counted only if the shift goes on by at least 0.1π before it falls back. The shifts are found with the crystal's spectrum smoothed over about 0.2% of its highest frequency, so a resonance that needs a sharper feature of that spectrum, such as a flat band's edge, isn't counted. In 200 tests on coarser grids of frequencies and wavevectors, 96% gave the same result within 3%. In the others the lowest resonance moved by up to 60%, or was found on only one grid.", "The pure crystal was relaxed in each method, at 0 K and with no thermal expansion. HSE06's was relaxed in r²SCAN with the hybrid's change in the forces and stress added, as found in a supercell of 64 atoms.", "Its harmonic force constants come from moving each atom by ±0.02 Å, in r²SCAN in a supercell of 216 atoms. HSE06's and PBEsol's are those, plus the method's own difference from r²SCAN in 64 atoms. Each supercell has one k-point, away from Γ, and a cutoff of 420 eV. The dipoles' long-range part has VASP's Born charges in PBEsol, and the electronic permittivity in r²SCAN from our DFT code. It's multiplied by 0.97 in HSE06 and 0.83 in PBEsol, as fitted to their distant force constants.", "Its third- and fourth-order constants were fitted to the forces in small, randomly shaken supercells, in r²SCAN and in PBEsol. HSE06 has no fit of its own. It takes r²SCAN's, with the third order multiplied by 1.06, the ratio of the two methods' cubic forces in one shaken supercell.", "The conductivity is the lattice's alone, with three-phonon, four-phonon and natural isotope scattering, and is a mean over directions unless one is named. Relaxation times were summed over a mesh of 29,791 wavevectors, except in the three lowest branches, which our own script summed over 6,000 distinct ones that crowd towards Γ. There the three- and four-phonon rates are interpolated, with the three-phonon ones near Γ calculated on meshes two and four times as fine. For longer waves than were calculated, both are taken to fall as the square of the frequency. What the full solution of the Boltzmann equation adds to the relaxation times' result was taken from a mesh of 9,261 wavevectors, and the tunnelling between branches was added."], "known_error": "This method missed our pass mark against measurements at 300 K. For 11 impurities that give few free carriers, r²SCAN's added thermal resistivity is typically off by a factor of 1.6, either way, where the mark was 1.5. The worst three are off by 2.5 to 3, and the conductivity itself typically by 22%. Of 21 pairs of their samples that differ clearly, 15 are in the right order. A twelfth impurity gave no result. No interstitial is in that check. The change in the force constants is cut off beyond the nearest atoms, in every method alike. Against r²SCAN's own forces for a frozen sound wave, on ten dopants, that put the bonds' part of the scattering off by about 10% in the middle of the acoustic band, and by a typical factor of 1.5 (2.7 at worst) at the lowest frequencies tested, either way. Against published calculations of 12 defects, r²SCAN's added resistivity is within 40% for nine. For three shallow dopants it's about two to four times smaller than theirs, which we haven't explained."}, "results": {"r²SCAN": {"mean_conductivity_at_300_K_W_per_m_K": {"pure": 788, "1e17 per cm³": 787, "1e18 per cm³": 781, "1e19 per cm³": 728, "1e20 per cm³": 508, "1e21 per cm³": 239}, "defects_per_cm3_that_lower_it_by": {"a tenth": 1.4e+19, "half": 2.4e+20}, "with_1e20_defects_per_cm3": {"fall_at_300_K_percent": 36, "added_thermal_resistivity_at_300_K_m_K_per_kW": 0.7, "conductivity_at_300_K_with_part_of_the_scattering_W_per_m_K": {"the change of the bonds alone, as if the guest had no mass": 515}, "other_conductivities_W_per_m_K": {"at 200 K": {"pure": 1530, "with_defects": 996}, "at 400 K": {"pure": 588, "with_defects": 394}, "at 600 K": {"pure": 414, "with_defects": 302}, "with boundaries that limit free paths to 20 nm, at 300 K": {"pure": 67.5, "with_defects": 59.5}, "with boundaries that limit free paths to 100 nm, at 300 K": {"pure": 216, "with_defects": 159}, "with boundaries that limit free paths to 1000 nm, at 300 K": {"pure": 535, "with_defects": 332}}, "below_which_half_of_the_heat_is_carried_by_relaxation_times_at_300_K": {"frequency_THz": {"pure": 11}, "free_path_nm": {"pure": 270}}, "mean_scattering_rates_of_phonons_at_300_K_per_ns": {"3 THz": {"by_the_defects": 0.043, "by_their_bonds_alone": 0.043, "in_the_pure_crystal": 5.4}, "4 THz": {"by_the_defects": 0.15, "by_their_bonds_alone": 0.15, "in_the_pure_crystal": 9.0}, "6 THz": {"by_the_defects": 0.94, "by_their_bonds_alone": 0.93, "in_the_pure_crystal": 19}, "8 THz": {"by_the_defects": 4.1, "by_their_bonds_alone": 4.0, "in_the_pure_crystal": 27}, "12 THz": {"by_the_defects": 81, "by_their_bonds_alone": 79, "in_the_pure_crystal": 39}, "16 THz": {"by_the_defects": 86, "by_their_bonds_alone": 77, "in_the_pure_crystal": 69}}}, "lowest_resonance": {"frequency_THz": 13}, "the_guest's_neighbours": [{"to": "1 N", "distance_Å": 1.07, "stretching_constant_eV_per_Å2": 14.9}, {"to": "1 B", "distance_Å": 1.29, "stretching_constant_eV_per_Å2": -1.3}, {"to": "3 B", "distance_Å": 2.01, "stretching_constant_eV_per_Å2": 3.8}, {"to": "3 N", "distance_Å": 2.07, "stretching_constant_eV_per_Å2": 3.0}], "principal_stiffnesses_against_moving_that_atom_alone_eV_per_Å2": {"H": [3.9, 3.9, 27.1]}}, "HSE06": {"mean_conductivity_at_300_K_W_per_m_K": {"pure": 879, "1e17 per cm³": 878, "1e18 per cm³": 870, "1e19 per cm³": 804, "1e20 per cm³": 547, "1e21 per cm³": 254}, "defects_per_cm3_that_lower_it_by": {"a tenth": 1.2e+19, "half": 2.1e+20}, "with_1e20_defects_per_cm3": {"fall_at_300_K_percent": 38, "added_thermal_resistivity_at_300_K_m_K_per_kW": 0.69, "conductivity_at_300_K_with_part_of_the_scattering_W_per_m_K": {"the change of the bonds alone, as if the guest had no mass": 556}, "other_conductivities_W_per_m_K": {"at 200 K": {"pure": 1720, "with_defects": 1070}, "at 400 K": {"pure": 651, "with_defects": 424}, "at 600 K": {"pure": 460, "with_defects": 328}, "with boundaries that limit free paths to 20 nm, at 300 K": {"pure": 69.4, "with_defects": 61.2}, "with boundaries that limit free paths to 100 nm, at 300 K": {"pure": 226, "with_defects": 164}, "with boundaries that limit free paths to 1000 nm, at 300 K": {"pure": 579, "with_defects": 345}}, "below_which_half_of_the_heat_is_carried_by_relaxation_times_at_300_K": {"frequency_THz": {"pure": 11}, "free_path_nm": {"pure": 310}}, "mean_scattering_rates_of_phonons_at_300_K_per_ns": {"3 THz": {"by_the_defects": 0.045, "by_their_bonds_alone": 0.045, "in_the_pure_crystal": 4.7}, "4 THz": {"by_the_defects": 0.16, "by_their_bonds_alone": 0.15, "in_the_pure_crystal": 8.4}, "6 THz": {"by_the_defects": 1.0, "by_their_bonds_alone": 0.98, "in_the_pure_crystal": 16}, "8 THz": {"by_the_defects": 4.7, "by_their_bonds_alone": 4.6, "in_the_pure_crystal": 23}, "12 THz": {"by_the_defects": 92, "by_their_bonds_alone": 92, "in_the_pure_crystal": 35}, "16 THz": {"by_the_defects": 83, "by_their_bonds_alone": 74, "in_the_pure_crystal": 65}}}, "lowest_resonance": {"frequency_THz": 11}, "the_guest's_neighbours": [{"to": "1 N", "distance_Å": 1.05, "stretching_constant_eV_per_Å2": 18.4}, {"to": "1 B", "distance_Å": 1.3, "stretching_constant_eV_per_Å2": -2.7}, {"to": "3 B", "distance_Å": 2.0, "stretching_constant_eV_per_Å2": 3.9}, {"to": "3 N", "distance_Å": 2.05, "stretching_constant_eV_per_Å2": 3.0}], "principal_stiffnesses_against_moving_that_atom_alone_eV_per_Å2": {"H": [3.7, 3.7, 28.6]}}, "PBEsol": {"mean_conductivity_at_300_K_W_per_m_K": {"pure": 844, "1e17 per cm³": 843, "1e18 per cm³": 837, "1e19 per cm³": 781, "1e20 per cm³": 542, "1e21 per cm³": 252}, "defects_per_cm3_that_lower_it_by": {"a tenth": 1.4e+19, "half": 2.3e+20}, "with_1e20_defects_per_cm3": {"fall_at_300_K_percent": 36, "added_thermal_resistivity_at_300_K_m_K_per_kW": 0.66, "conductivity_at_300_K_with_part_of_the_scattering_W_per_m_K": {"the change of the bonds alone, as if the guest had no mass": 557}, "other_conductivities_W_per_m_K": {"at 200 K": {"pure": 1640, "with_defects": 1070}, "at 400 K": {"pure": 626, "with_defects": 414}, "at 600 K": {"pure": 436, "with_defects": 313}, "with boundaries that limit free paths to 20 nm, at 300 K": {"pure": 69.5, "with_defects": 60.8}, "with boundaries that limit free paths to 100 nm, at 300 K": {"pure": 225, "with_defects": 163}, "with boundaries that limit free paths to 1000 nm, at 300 K": {"pure": 566, "with_defects": 348}}, "below_which_half_of_the_heat_is_carried_by_relaxation_times_at_300_K": {"frequency_THz": {"pure": 11}, "free_path_nm": {"pure": 290}}, "mean_scattering_rates_of_phonons_at_300_K_per_ns": {"3 THz": {"by_the_defects": 0.047, "by_their_bonds_alone": 0.046, "in_the_pure_crystal": 5.2}, "4 THz": {"by_the_defects": 0.16, "by_their_bonds_alone": 0.16, "in_the_pure_crystal": 9.2}, "6 THz": {"by_the_defects": 0.99, "by_their_bonds_alone": 0.97, "in_the_pure_crystal": 17}, "8 THz": {"by_the_defects": 4.2, "by_their_bonds_alone": 4.0, "in_the_pure_crystal": 23}, "12 THz": {"by_the_defects": 73, "by_their_bonds_alone": 69, "in_the_pure_crystal": 37}, "16 THz": {"by_the_defects": 88, "by_their_bonds_alone": 74, "in_the_pure_crystal": 69}}}, "lowest_resonance": {"frequency_THz": 13}, "the_guest's_neighbours": [{"to": "1 N", "distance_Å": 1.05, "stretching_constant_eV_per_Å2": 19.4}, {"to": "1 B", "distance_Å": 1.31, "stretching_constant_eV_per_Å2": -0.9}, {"to": "3 B", "distance_Å": 2.01, "stretching_constant_eV_per_Å2": 3.7}, {"to": "3 N", "distance_Å": 2.04, "stretching_constant_eV_per_Å2": 2.8}], "principal_stiffnesses_against_moving_that_atom_alone_eV_per_Å2": {"H": [3.0, 3.0, 29.6]}}}, "agreement": "At 300 K, 1e20 of these defects per cm³ lower the mean conductivity by 36% in r²SCAN, 38% in HSE06 and 36% in PBEsol. So the methods agree closely on the added resistivity, whose largest value is 1.06 times the smallest. The lowest resonance is at 13 THz in r²SCAN, 11 THz in HSE06 and 13 THz in PBEsol.", "structure": {"host": {"cell_in_Å": {"r²SCAN": {"a": 3.613}, "HSE06": {"a": 3.597}, "PBEsol": {"a": 3.607}}, "sites_in_r²SCAN": [["B", "4a", 0.0, 0.0, 0.0], ["N", "4c", 0.25, 0.25, 0.25]], "starting_structure": "a measured one from the Crystallography Open Database"}, "the_guest's_place_in_r²SCAN_as_fractions_of_the_cell": [0.131, 0.631, 0.631], "nearby_atoms_in_r²SCAN_in_Å_from_the_guest_with_x_along_a_and_y_in_the_plane_of_a_and_b": [["H", 0.0, 0.0, 0.0], ["N", 0.61, 0.61, 0.62], ["B", -0.74, -0.74, -0.74], ["B", -0.44, 1.39, 1.39], ["B", 1.39, -0.44, 1.39], ["B", 1.39, 1.39, -0.44], ["N", -1.43, -1.43, 0.41], ["N", -1.43, 0.41, -1.43], ["N", 0.41, -1.43, -1.43], ["N", -1.36, 0.43, 2.23], ["N", -1.36, 2.23, 0.43], ["N", 0.43, -1.36, 2.23], ["N", 0.43, 2.23, -1.36], ["N", 2.23, -1.36, 0.43], ["N", 2.23, 0.43, -1.36], ["B", -2.28, -0.48, 1.32], ["B", -2.28, 1.32, -0.48], ["B", -0.48, -2.28, 1.32], ["B", -0.48, 1.32, -2.28], ["B", 1.32, -2.28, -0.48], ["B", 1.32, -0.48, -2.28]]}, "notes": {"on all the methods": ["These values are for this defect alone, spread at random, with no clusters or precipitates. The higher concentrations may be far more than the crystal can dissolve.", "Scattering by the defect's spin, or by its hopping between equivalent distortions, is left out.", "Spin–orbit coupling is left out.", "In r²SCAN, the added resistivity at 1e20 per cm³ changes by 1.3% without the finest mesh of wavevectors, by relaxation times, and by 0.71% if the second neighbours' own force constants come from the strain alone.", "In the small supercell, one k-point leaves a force of up to 0.10 eV/Å in r²SCAN on the structure that was relaxed with several. So the defect feels its periodic images strongly there, and the other methods' differences from r²SCAN are less sure.", "The pure crystal's own force constants and scattering rates were calculated once beforehand, in 86 core-hours, which the runs below leave out."]}, "run_times": ["r²SCAN relaxation in VASP, 2 runs (65 to 217 atoms): 375 to 1,586 s each on 32 vCPUs (Intel Xeon).", "r²SCAN relaxation in VASP (65 atoms): 41 s on 16 vCPUs (AMD EPYC).", "r²SCAN force constants in VASP (65 atoms): 883 s on 16 vCPUs (AMD EPYC).", "the change in the force constants, and the supercell's stability, 4 runs: 1 to 2 s each on 4 vCPUs (AMD EPYC, Intel Xeon).", "r²SCAN force constants in VASP, 5 runs (217 atoms): 1,019 to 1,270 s each on 32 vCPUs (AMD EPYC).", "the T-matrix, and the Boltzmann equation in phono3py, 3 runs: 261 to 363 s each on 16 vCPUs (AMD EPYC, Intel Xeon).", "the scattering's phase shifts, for any resonances, 3 runs: 67 to 82 s each on 16 vCPUs (AMD EPYC, Intel Xeon).", "HSE06 relaxation in VASP (65 atoms): 254 s on 16 vCPUs (AMD EPYC).", "HSE06 single point, with the orbitals' phases, in VASP (65 atoms): 161 s on 16 vCPUs (Intel Xeon).", "HSE06 force constants in VASP (65 atoms): 2,548 s on 16 vCPUs (AMD EPYC).", "PBEsol relaxation in VASP (65 atoms): 95 s on 16 vCPUs (AMD EPYC).", "PBEsol force constants in VASP (65 atoms): 328 s on 16 vCPUs (AMD EPYC)."]}